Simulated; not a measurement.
{"formula": "La12Co5Sn", "space_group": "Immm", "property": "magnetic moments under pressure", "method": {"name": "r²SCAN, from cells of slightly less and more volume with the shape and atoms relaxed, at 0 K", "program": "dft", "known_error": "In our tests of r²SCAN on three strongly magnetic metals, the net moment's fall with pressure was within 12% of the measured one in two of them, but three times too small in YFe₂, and in 29 crystals whose d ln m/d ln V was 1 or more, another meta-GGA found no magnetic order in half, and typically differed by a factor of two in the rest."}, "notes": ["The values leave out spin–orbit coupling.", "The remaining notes are on the crystal's structure and ground state.", "r²SCAN puts the magnetic metals Cr, Fe and Co too low in energy beside many of their compounds, so one that has been made can seem unstable, most of all where that element is among its competing phases.", "r²SCAN can give a metal moments that are too large, or that the real one lacks, and can choose the wrong order."], "caution": "Some of these results are doubtful; see the notes after them.", "values": {"log_moment_slope_with_log_volume": 2.41, "hydrostatic_bulk_modulus_GPa": 43.3}, "structure": {"cell": {"a": 9.631, "b": 10.085, "c": 10.452}, "sites": [["La", "8l", 0, 0.1907, 0.2103], ["La", "8m", 0.3177, 0, 0.3306], ["La", "8n", 0.3046, 0.1723, 0], ["Co", "2a", 0, 0, 0], ["Co", "4g", 0, 0.3099, 0], ["Co", "4j", 0.5, 0, 0.1452], ["Sn", "2c", 0.5, 0.5, 0]], "relaxed_in": "r²SCAN", "starting_structure": "a calculated one from the Alexandria database"}, "ground_state": {"method": "r²SCAN", "program": "dft", "energy_above_hull_meV_per_atom": 42, "magnetic_order": "antiferromagnetic"}, "notes_on_the_results": {"notes": ["With 2% less and more volume (steps of 0.02 in ln V), and the shape and atoms relaxed, in the same magnetic order, the pressure changes by +0.90 and −0.84 GPa, which is a bulk modulus of 43.3 GPa. Each 1% of volume changes a by 0.31%, b by 0.42% and c by 0.27%.", "The integral of the spin density's size, which is 0.29 μB per atom, changes by −4.54% when squeezed and by +5.09% when stretched, so d ln m/d ln V is 2.41.", "Its elastic constants didn't settle whether the structure is mechanically stable, and these results are for it with its symmetry kept.", "The remaining notes are on the crystal's structure and ground state.", "The crystal's relaxation moved far from the starting structure."]}, "run_times": {"this_property": ["r²SCAN relaxation in a fixed cell, 6 runs (36 atoms, 96 k-points, spin-polarised): from 3.9 min (3 steps) to 9.2 min (5 steps) on 16 vCPUs (Intel Xeon), summing to 36 min."]}}